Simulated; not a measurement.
{"formula": "C9H17NO4", "space_group": "P2_1", "property": "spin–orbit splittings at the band edges", "method": {"name": "r²SCAN with spin–orbit coupling", "program": "dft", "known_error": "In our tests on 11 semiconductors with no atom heavier than tellurium, r²SCAN's split-off energies were typically 5% under the measured ones (in Carrier and Wei, arXiv:cond-mat/0403409), while its gaps are usually too narrow, and its spin splittings have had only one test against measurement (Sakano et al., arXiv:1205.3005)."}, "notes": ["The bands, and so the gap, were made self-consistent with spin–orbit coupling, with no atom moved.", "Coordinates of k are in the reciprocal axes of the conventional cell.", "The remaining notes are on the crystal's structure and ground state.", "In a crystal of molecules, the gap in r²SCAN+rVV10 was typically 35 to 45% narrower than by G₀W₀ in our tests."], "structure": {"cell": {"a": 6.91, "b": 6.718, "c": 10.799, "beta": 108.49}, "sites": [["C", "2a", 0.0069, 0, 0.1744], ["C", "2a", 0.0433, 0.7057, 0.8896], ["C", "2a", 0.101, 0.3138, 0.6631], ["C", "2a", 0.1752, 0.341, 0.5455], ["C", "2a", 0.1947, 0.8007, 0.8274], ["C", "2a", 0.2627, 0.6211, 0.7638], ["C", "2a", 0.3496, 0.6588, 0.6534], ["C", "2a", 0.3617, 0.9151, 0.9279], ["C", "2a", 0.3687, 0.4655, 0.5833], ["H", "2a", 0.0444, 0.7335, 0.3658], ["H", "2a", 0.0748, 0.3828, 0.8931], ["H", "2a", 0.1162, 0.6898, 0.9948], ["H", "2a", 0.0585, 0.4195, 0.4678], ["H", "2a", 0.0932, 0.2969, 0.1272], ["H", "2a", 0.1038, 0.1153, 0.415], ["H", "2a", 0.1129, 0.9028, 0.749], ["H", "2a", 0.1697, 0.9658, 0.2073], ["H", "2a", 0.2143, 0.2256, 0.7376], ["H", "2a", 0.2488, 0.7612, 0.5823], ["H", "2a", 0.2903, 1.0265, 0.9738], ["H", "2a", 0.3747, 0.5331, 0.84], ["H", "2a", 0.4453, 0.8113, 1.0048], ["H", "2a", 0.4276, 0.3302, 0.3626], ["H", "2a", 0.4656, 0.4274, 0.1828], ["H", "2a", 0.4916, 0.3763, 0.6504], ["H", "2a", 0.447, 0.0705, 0.5114], ["O", "2a", 0.2151, 0.1527, 0.4986], ["O", "2a", 0.4158, 0.5091, 0.4671], ["O", "2a", 0.4533, 0.2458, 0.2942], ["O", "2a", 0.4954, 1.0205, 0.875], ["N", "2a", 0.0709, 0.5086, 0.7138]], "relaxed_in": "r²SCAN+rVV10", "starting_structure": "a measured one from the Crystallography Open Database"}, "values": {"r²SCAN_gap_without_the_coupling_eV": 5.71, "r²SCAN_gap_with_the_coupling_eV": 5.71, "valence_top_at": "zone-boundary point k = (0.5, 0, −0.5)", "conduction_bottom_at": "zone-boundary point k = (0.5, 0, −0.5)", "valence_spin_splitting_meV": 0, "valence_spin_splitting_coefficient_α_eV_Å": "under 0.05", "conduction_spin_splitting_meV": 0, "conduction_spin_splitting_coefficient_α_eV_Å": "under 0.05"}, "ground_state": {"method": "r²SCAN+rVV10", "program": "dft", "energy_above_hull_meV_per_atom": 156, "magnetic_order": "none"}, "notes_on_the_results": {"notes": ["Without the coupling, neither edge is a threefold level that lies clear of the other bands, so no split-off energy is given.", "Spins at the valence edge: the band's two branches lie within 1 meV of each other. Near the zone-boundary point k = (0.5, 0, −0.5) they have no splitting that is linear in k, or one with a coefficient under 0.05 eV Å.", "Spins at the conduction edge: the band's two branches lie within 1 meV of each other. Near the zone-boundary point k = (0.5, 0, −0.5) they have no splitting that is linear in k, or one with a coefficient under 0.05 eV Å.", "The remaining notes are on the crystal's structure and ground state.", "Its volume ends 7% smaller than in the measured structure from which it began. The calculation leaves out thermal and zero-point expansion."]}, "run_times": {"this_property": ["r²SCAN single point, 2 runs (62 atoms): 7 s (24 k-points) and 16 s (90 k-points) on 16 vCPUs (AMD EPYC).", "r²SCAN single point with band energies, 2 runs (62 atoms, 24 k-points): 12 s (bands at 25 k-points) and 26 s (bands at 75 k-points) on 16 vCPUs (AMD EPYC).", "r²SCAN+SOC single point with band energies (62 atoms, 24 k-points, with a search for the band edges over many further k-points): 97 s on 16 vCPUs (AMD EPYC).", "Together these used 42 vCPU-minutes."]}}